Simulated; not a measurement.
{"formula": "Ca2GaSn2", "space_group": "C2/m", "property": "electric field gradients and quadrupole couplings", "method": {"name": "r²SCAN", "program": "dft", "known_error": "In our tests on 74 crystals, 83 quadrupole couplings of various elements lay typically 10% from the measured ones, and within 25% four times in five, though small ones can be far off."}, "notes": ["The gradients are for atoms at rest. Vzz is the tensor's principal value of largest size. A coupling is the size of eQVzz/h, for the isotope's tabulated quadrupole moment Q (Stone, IAEA, INDC(NDS)-0833, 2021). A site's number counts its element's sites in the structure's order.", "Spin–orbit coupling is left out, which can move the gradients at and beside Sn. In our tests it moved some heavy elements' by next to nothing, and Bi's in Bi₂Se₃ by over half."], "caution": "Some of these results are doubtful; see the notes after them.", "values": {"sites": {"Ca1": {"Vzz_1e21_V_per_m2": 1.49, "asymmetry": 0.48, "isotope": "43Ca", "quadrupole_coupling_size_MHz": 1.47, "highest_NQR_line_MHz": 0.307}, "Ca2": {"Vzz_1e21_V_per_m2": 0.79, "asymmetry": 0.85, "isotope": "43Ca", "quadrupole_coupling_size_MHz": 0.781, "highest_NQR_line_MHz": 0.154}, "Ga": {"Vzz_1e21_V_per_m2": 1.45, "asymmetry": 0.69, "Vzz_axis": "at 25° to its shortest bond (to Sn)", "isotope": "69Ga", "quadrupole_coupling_size_MHz": 5.98, "highest_NQR_line_MHz": 3.22}, "Sn1": {"Vzz_1e21_V_per_m2": -6.6, "asymmetry": 0.44}, "Sn2": {"Vzz_1e21_V_per_m2": -18.4, "asymmetry": 0.47}}}, "structure": {"cell": {"a": 11.647, "b": 4.662, "c": 11.015, "beta": 115.47}, "sites": [["Ca", "4i", 0.005, 0, 0.1727], ["Ca", "4i", 0.1768, 0, 0.6083], ["Ga", "4i", 0.3097, 0, 0.161], ["Sn", "4i", 0.3429, 0, 0.9248], ["Sn", "4i", 0.459, 0, 0.61]], "relaxed_in": "r²SCAN", "starting_structure": "a calculated one from the Alexandria database"}, "ground_state": {"method": "r²SCAN", "program": "dft", "energy_above_hull_meV_per_atom": 65, "magnetic_order": "none"}, "notes_on_the_results": {"notes": ["By Löwdin's projections, Ga's p orbital along the axis of Vzz holds 0.73 electrons, and the two across it 0.77 each on average. These counts move charge from anions to cations, so they compare only between sites with like neighbours, and to about 0.03 electron. In our tests an imbalance of under 0.2 electron followed the gradient poorly.", "At Ca1, Ca2, Sn1 and Sn2, a coarser mesh of k-points may change the gradient by up to a quarter, or by 0.04 × 10²¹ V/m² where it is small.", "Where the asymmetry is near 1, Vzz's sign and axis say little."]}, "run_times": {"this_property": ["r²SCAN single point with electric field gradients, 2 runs (10 atoms): 22 s (800 k-points) and 36 s (1,512 k-points) on 16 vCPUs (AMD EPYC).", "r²SCAN single point (10 atoms, 384 k-points): 19 s on 16 vCPUs (AMD EPYC).", "Together these used 21 vCPU-minutes."]}}